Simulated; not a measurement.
{"formula": "Cr2IrN", "space_group": "R3m", "property": "relaxed structure and formation energy", "method": {"name": "r²SCAN", "program": "dft", "known_error": "On magnetic metals in our tests, it missed measured formation enthalpies by 0.08 eV per atom and volumes by 2% on average. Its competing phases and elements may have used any of our builds. Put on one zero, their energies agreed within 0.13 meV per atom in nine of ten, but about one magnetic run in fifty ended in another state."}, "notes": ["A learned potential took the relaxation's first steps, and DFT finished it. No distortion of lower symmetry was looked for, except any that an order of spins or orbitals brings, so the crystal may be unstable against one.", "The values with spin–orbit coupling rest on a further run, with no atom moved and the spins started along c. All the others leave it out.", "The hull is built from a list of measured and predicted phases of these elements, in the same method. Most of those were relaxed by a learned potential and then loosely by DFT, which in a few left the potential's cell as it was.", "In our tests the cohesive energies of 22 transition metals missed by 0.4 eV per atom on average, and a compound carries its elements' errors in proportion.", "The states at the Fermi level are averaged over about 0.1 eV.", "A label such as Cr1 counts that element's sites, in the structure's order.", "Our list of phases has no other structure of this formula, so none was compared.", "r²SCAN can give a metal moments that are too large, or that the real one lacks, and can choose the wrong order."], "values": {"formation_energy_eV_per_atom": -0.445, "energy_above_hull_meV_per_atom": 110, "cohesive_energy_eV_per_atom": 5.17, "band_gap_eV": 0.0, "states_at_fermi_level_per_eV_per_atom": 0.45, "unenhanced_sommerfeld_coefficient_mJ_per_K2_per_mol_of_atoms": 1.07, "density_g_per_cm3": 11.57, "volume_Å3_per_atom": 11.13, "magnetic_order": "antiferromagnetic", "kind_of_order_is_decided_in_this_method": true, "net_moment_μB_per_formula_unit": 0.0, "formation_energy_with_spin_orbit_eV_per_atom": -0.447, "band_gap_with_spin_orbit_eV": 0.0, "states_at_fermi_level_with_spin_orbit_per_eV_per_atom": 0.48, "dimensions_of_bonding": 3, "is_polar": true, "nearest_neighbours_Å": {"Cr–N": 2.0, "Cr–Ir": 2.65}, "neighbours": {"Cr1": "3 N at 2.03 Å, 3 Ir at 2.68 Å and 9 Cr (6 at 2.77 and 3 at 2.92 Å)", "Cr2": "3 N at 2.00 Å, 3 Ir at 2.65 Å and 9 Cr (6 at 2.77 and 3 at 2.92 Å)", "Ir": "6 Cr (3 at 2.65 and 3 at 2.68 Å) and 6 Ir at 2.77 Å [anticuboctahedron]", "N": "6 Cr (3 at 2.00 and 3 at 2.03 Å) [NCr₆ octahedron, angles 86 to 93°]"}, "lowest_mixture_of_other_formulas": [{"formula": "CrIr", "space_group": "Pmma", "share_of_atoms": 0.5, "formation_energy_eV_per_atom": -0.249, "structure_is_by_analogy": true}, {"formula": "CrN", "space_group": "Fm-3m", "share_of_atoms": 0.5, "formation_energy_eV_per_atom": -0.862, "structure_is_from": "the Materials Project"}], "energy_above_that_mixture_meV_per_atom": 110}, "structure": {"cell": {"a": 2.767, "c": 20.135}, "sites": [["Cr", "3a", 0, 0, 0], ["Cr", "3a", 0, 0, 0.2121], ["Ir", "3a", 0, 0, 0.4405], ["N", "3a", 0, 0, 0.6048]], "relaxed_in": "r²SCAN", "before_relaxation": {"source": "a calculated one from the Alexandria database", "space_group": "R3m", "cell": {"a": 2.725, "c": 19.984}, "sites": [["Cr", "3a", 0, 0, 0], ["Cr", "3a", 0, 0, 0.2132], ["Ir", "3a", 0, 0, 0.4426], ["N", "3a", 0, 0, 0.606]]}}, "notes_on_the_results": {"notes": ["Through its 3 N, each Cr shares edges with 3 Cr, and corners with 9 Cr (Cr–N–Cr 86 to 179°). That count leaves out Ir.", "The formation energy is relative to antiferromagnetic bcc Cr, fcc Ir and N₂ molecules.", "In its magnetic order, a distortion strains the crystal by up to 0.6% and shifts atoms by up to 0.08 Å, which is averaged out in the structure that is given. Before that averaging, Cr1 has 3 N (1 at 2.01, 1 at 2.02 and 1 at 2.06 Å)."]}, "run_times": {"relaxation_and_ground_state": ["The learned potential PET-OMat, first guess at the structure, which DFT may not use (4 atoms): 10 s on 4 vCPUs (AMD EPYC).", "r²SCAN single point, 18 runs: from 8 s (4 atoms, 338 k-points, spin-polarised) to 22 s (8 atoms, 529 k-points, spin-polarised, light settings) on 4 vCPUs (AMD EPYC), summing to 4.0 min.", "r²SCAN single point, 18 runs (spin-polarised): from 12 s (8 atoms, 512 k-points, light settings) to 83 s (16 atoms, 1,568 k-points) on 16 vCPUs (AMD EPYC), summing to 7.3 min.", "r²SCAN relaxation, 3 runs (4 atoms, 1,024 k-points, spin-polarised): from 17 s (2 steps) to 31 s (6 steps) on 4 vCPUs (AMD EPYC), summing to 69 s.", "r²SCAN relaxation, 10 runs (spin-polarised): from 15 s (8 atoms, 484 k-points, 5 steps) to 2.5 min (16 atoms, 1,568 k-points, 6 steps) on 16 vCPUs (AMD EPYC), summing to 7.3 min.", "r²SCAN single point with band energies (16 atoms, 1,568 k-points, bands at 320 k-points, spin-polarised): 2.2 min on 16 vCPUs (AMD EPYC).", "r²SCAN single point with density of states (16 atoms, 120 k-points, 960-point k-mesh for the density of states, spin-polarised): 35 s on 16 vCPUs (AMD EPYC).", "r²SCAN+SOC single point with density of states (16 atoms, 120 k-points, 960-point k-mesh for the density of states): 90 s on 16 vCPUs (AMD EPYC).", "Together these used 5.4 vCPU-hours."]}}